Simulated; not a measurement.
{"formula": "YN", "space_group": "P6_3/mmc", "property": "electronic permittivity and Born charges", "method": {"name": "HSE06 perturbation theory, with the ions held, on the structure from r²SCAN", "program": "dft", "known_error": "In our tests of HSE06 on 19 crystals without moments, the electronic permittivity was typically 2% from the measured one, and at worst 35% too low."}, "notes": ["The indices and the reflectance, at normal incidence, hold well below the gap and above the vibrations, and the polarisability is by Clausius and Mossotti's relation. A single permittivity is a mean over directions, and the single index and the reflectance follow from the mean electronic permittivity. The principal indices are listed lowest first, and the birefringence is their spread.", "Tensors have x along a and y in the plane of a and b, and a Born tensor is that of the atom at its site's listed position, with a row for each direction of the field.", "The structure's stability wasn't tested in HSE06.", "The remaining notes are on the crystal's structure and ground state.", "The gap in r²SCAN is typically 20 to 30% too narrow, by our tests."], "caution": "Some of these results are doubtful; see the notes after them.", "structure": {"cell": {"a": 4.019, "c": 4.904}, "sites": [["Y", "2c", "1/3", "2/3", 0.25], ["N", "2d", "1/3", "2/3", 0.75]], "relaxed_in": "r²SCAN", "starting_structure": "a calculated one from the Materials Project"}, "values": {"electronic_permittivity": 5.76, "refractive_index": 2.4, "principal_refractive_indices": [2.334, 2.334, 2.526], "birefringence": 0.193, "reflectance_below_the_gap": 0.169, "electronic_polarisability_Å3_per_formula_unit": 5.02, "electronic_permittivity_tensor": [[5.45, 0, 0], [0, 5.45, 0], [0, 0, 6.38]], "born_charges_e": [{"site": "Y", "mean": 3.39, "tensor": [[3.09, 0, 0], [0, 3.09, 0], [0, 0, 3.98]]}, {"site": "N", "mean": -3.39, "tensor": [[-3.09, 0, 0], [0, -3.09, 0], [0, 0, -3.98]]}]}, "ground_state": {"method": "r²SCAN", "program": "dft", "energy_above_hull_meV_per_atom": 105, "magnetic_order": "none"}, "notes_on_the_results": {"notes": ["Where the gap without exact exchange is narrow or closed, as it is here, HSE06's electronic permittivity can be far off.", "The remaining notes are on the crystal's structure and ground state.", "The crystal lies 105 meV per atom above another structure of this formula, a measured one (COD 1538753) in space group Fm-3m."]}, "run_times": {"this_property": ["HSE06 single point (4 atoms, 180 k-points): 6 s on 16 vCPUs (AMD EPYC).", "HSE06 DFPT permittivity and Born charges with their ground state (4 atoms, 180 k-points, 800-point k-mesh for the field's response in a reduced basis, 1,440-point k-mesh for the sum of the electric susceptibility, 3×3×3 k-mesh for the exact exchange in that response): 2.8 min on 16 vCPUs (AMD EPYC).", "Together these used 46 vCPU-minutes."]}}